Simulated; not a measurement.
{"formula": "KLiInCl3", "space_group": "P2_1/m", "property": "electric field gradients and quadrupole couplings", "method": {"name": "r²SCAN+rVV10", "program": "dft", "known_error": "In our tests on 74 crystals, 83 quadrupole couplings of various elements lay typically 10% from the measured ones, and within 25% four times in five, though small ones can be far off."}, "notes": ["The gradients are for atoms at rest. Vzz is the tensor's principal value of largest size. A coupling is the size of eQVzz/h, for the isotope's tabulated quadrupole moment Q (Stone, IAEA, INDC(NDS)-0833, 2021). A site's number counts its element's sites in the structure's order.", "Spin–orbit coupling is left out, which can move the gradients at and beside In. In our tests it moved some heavy elements' by next to nothing, and Bi's in Bi₂Se₃ by over half.", "The remaining notes are on the crystal's structure and ground state.", "The gap of a halide in r²SCAN+rVV10 is typically 25 to 35% too narrow, by our tests."], "caution": "Some of these results are doubtful; see the notes after them.", "structure": {"cell": {"a": 9.14, "b": 4.032, "c": 9.222, "beta": 89.81}, "sites": [["K", "2e", 0.1751, 0.25, 0.131], ["Li", "2e", 0.5812, 0.25, 0.1049], ["In", "2e", 0.2052, 0.25, 0.5967], ["Cl", "2e", 0.5459, 0.25, 0.8453], ["Cl", "2e", 0.8326, 0.25, 0.132], ["Cl", "2e", 0.9054, 0.25, 0.6308]], "relaxed_in": "r²SCAN+rVV10", "starting_structure": "a calculated one from the Alexandria database"}, "values": {"sites": {"K": {"Vzz_1e21_V_per_m2": 0.74, "asymmetry": 0.87, "isotope": "39K", "quadrupole_coupling_size_MHz": 1.08, "highest_NQR_line_MHz": 0.602}, "Li": {"Vzz_1e21_V_per_m2": 0.064, "asymmetry": 0.47, "isotope": "7Li", "quadrupole_coupling_size_MHz": 0.062, "highest_NQR_line_MHz": 0.032}, "In": {"Vzz_1e21_V_per_m2": -8.76, "asymmetry": 0.18, "isotope": "115In", "quadrupole_coupling_size_MHz": 164, "highest_NQR_line_MHz": 27.2}, "Cl1": {"Vzz_1e21_V_per_m2": 2.38, "asymmetry": 0.24, "Vzz_axis": "along b", "isotope": "35Cl", "quadrupole_coupling_size_MHz": 4.7, "highest_NQR_line_MHz": 2.37}, "Cl2": {"Vzz_1e21_V_per_m2": 1.39, "asymmetry": 0.93, "Vzz_axis": "at 65° to its shortest bond (to Li)", "isotope": "35Cl", "quadrupole_coupling_size_MHz": 2.74, "highest_NQR_line_MHz": 1.56}, "Cl3": {"Vzz_1e21_V_per_m2": 3.15, "asymmetry": 0.15, "Vzz_axis": "at 19° to its shortest bond (to In)", "isotope": "35Cl", "quadrupole_coupling_size_MHz": 6.22, "highest_NQR_line_MHz": 3.12}}}, "ground_state": {"method": "r²SCAN+rVV10", "program": "dft", "energy_above_hull_meV_per_atom": 66, "magnetic_order": "none"}, "notes_on_the_results": {"notes": ["By Löwdin's projections, Cl1's p orbital along the axis of Vzz holds 1.91 electrons, and the two across it 1.93 each on average; Cl2's p orbital along the axis of Vzz holds 1.88 electrons, and the two across it 1.90 each on average; Cl3's p orbital along the axis of Vzz holds 1.78 electrons, and the two across it 1.87 each on average. These counts move charge from anions to cations, so they compare only between sites with like neighbours, and to about 0.03 electron. In our tests an imbalance of under 0.2 electron followed the gradient poorly.", "Where the asymmetry is near 1, Vzz's sign and axis say little."]}, "run_times": {"this_property": ["r²SCAN+rVV10 single point with electric field gradients (12 atoms, 108 k-points): 13 s on 16 vCPUs (Intel Xeon).", "r²SCAN+rVV10 single point (12 atoms, 108 k-points): 16 s on 16 vCPUs (Intel Xeon).", "Together these used 7.7 vCPU-minutes."]}}